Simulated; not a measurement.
{"formula": "La2ZnRhO6", "space_group": "P2_1/c", "property": "effective masses", "method": {"name": "HSE06 without spin–orbit coupling or phonons, as the bare bands' conductivity masses, averaged over each edge's carriers at 300 K", "program": "dft"}, "notes": ["Coordinates of k are in the reciprocal axes of the conventional cell.", "The remaining notes are on the crystal's structure and ground state.", "r²SCAN can choose the wrong magnetic order, or give one to a crystal that really has none."], "caution": "Some of these results are doubtful; see the notes after them.", "values": {"electron_mass_mₑ": 2.6, "electron_mass_in_the_lightest_direction_mₑ": 1.3, "electron_mass_in_the_heaviest_direction_mₑ": 8.5, "electron_density_of_states_mass_mₑ": 1.7, "effective_density_of_conduction_states_at_300_K_per_cm3": 5.4e+19, "hole_mass_mₑ": 4.0, "hole_mass_in_the_lightest_direction_mₑ": 2.8, "hole_mass_in_the_heaviest_direction_mₑ": 19, "hole_density_of_states_mass_mₑ": 4.3, "effective_density_of_valence_states_at_300_K_per_cm3": 2.2e+20}, "structure": {"cell": {"a": 5.586, "b": 5.672, "c": 9.612, "beta": 125.11}, "sites": [["La", "4e", 0.2369, 0.0472, 0.7486], ["Zn", "2a", 0, 0, 0], ["Rh", "2d", 0.5, 0, 0.5], ["O", "4e", 0.1604, 0.2066, 0.4527], ["O", "4e", 0.2572, 0.7152, 0.4559], ["O", "4e", 0.3394, 0.0187, 0.2549]], "relaxed_in": "r²SCAN", "starting_structure": "a measured one from the Crystallography Open Database"}, "ground_state": {"method": "r²SCAN", "program": "dft", "energy_above_hull_meV_per_atom": 0, "magnetic_order": "ferromagnetic", "kind_of_order_is_decided_in_this_method": false}, "notes_on_the_results": {"notes": ["Electrons at 300 K, from the DFT code's levels in HSE06, without spin–orbit coupling, which isn't set up here for magnets. The sums are on a k-mesh of 768 points, which is filled where there are carriers. HSE06's levels were found at 274 distinct points, and give a gap of 1.46 eV. The electrons lie in one valley at the zone-boundary point k = (0.5, 0, 0).", "Over all their valleys, the conductivity mass is 1.34 mₑ at 7° from c, 3.53 at 7° from the normal to the bc plane and 8.46 along b, with a harmonic mean of 2.62. The density-of-states mass is 1.66 mₑ, and so the complexity factor is 0.5, which is that mass over the conductivity mass's harmonic mean in all three directions, both unrounded, to the power 3/2. Among the calculated states within 0.1 eV of the edge, the next band of its spin lies at least 0.03 eV higher at the same wavevector.", "The electrons' edge is of the minority spin. The density-of-states mass is that of one band with both spins which would hold as many carriers. The masses are averaged over any magnetic domains, with the moments held in their order, which a real crystal may have lost at 300 K.", "Holes at 300 K, from the DFT code's levels in HSE06, without spin–orbit coupling, which isn't set up here for magnets. The sums are on a k-mesh of 2,560 points, which is filled where there are carriers. HSE06's levels were found at 797 distinct points, and give a gap of 1.46 eV. The holes lie in one valley that takes in k = (0.5, 0.42, −0.96) and the points equivalent to it.", "Over all their valleys, the conductivity mass is 2.81 mₑ at 5° from a, 2.93 along b and 19.0 at 5° from the normal to the ab plane, with a harmonic mean of 4.00. The density-of-states mass is 4.31 mₑ, and so the complexity factor is 1.1, which is that mass over the conductivity mass's harmonic mean in all three directions, both unrounded, to the power 3/2. Somewhere among the calculated states within 0.1 eV of the edge, the band meets the next of its spin.", "The holes' edge is of the minority spin. The density-of-states mass is that of one band with both spins which would hold as many carriers. The masses are averaged over any magnetic domains, with the moments held in their order, which a real crystal may have lost at 300 K.", "These values aren't quite converged: between two k-meshes the masses differ by up to 6%, and the complexity factors by up to 4%.", "HSE06 can hold up moments and open a false gap in a compound of a 4d or 5d metal that is really a metal, as many ruthenates and molybdates are.", "Real carriers in bands so narrow often hop as small polarons, which are left out.", "The remaining notes are on the crystal's structure and ground state.", "The magnetic order is undecided, since the lowest states are too close to rank with confidence.", "The gap depends on the order: in r²SCAN and on the same k-points, another state, with opposed spins and no net moment, has a gap of 0.30 eV.", "Without a U, the gap in r²SCAN of a compound with moments on an open d shell can be several times too narrow.", "The ground state leaves out spin–orbit coupling, which is strong on Rh, and can change or remove the moments, and with them the order and any gap."], "on_the_method": {"known_error": "We have no test on magnets or on bands so narrow, and in our tests on 15 crystals without moments and with gaps over 1 eV, HSE06's electron masses were typically 10% from the measured ones, while holes' are less sure."}}, "run_times": {"this_property": ["HSE06 single point with band energies, 96 runs (20 atoms, 36 k-points, spin-polarised): from 5.7 min (bands at 1 k-point) to 32 min (bands at 12 k-points) on 16 vCPUs, summing to 18 h."]}}